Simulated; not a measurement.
{"formula": "CaRhZn4", "space_group": "Pmma", "property": "plasma frequency and Fermi velocity", "method": {"name": "r²SCAN", "program": "The DFT code and BoltzTraP2 26.3.1", "known_error": "In our tests on 28 metals, its plasma frequencies missed the measured ones by 13% in the median and were mostly too high, most of all in the magnets Fe and FeSn, at 1.7 and 2.6 times the measured."}, "notes": ["BoltzTraP2 interpolated the bands from 1128 irreducible k-points. The sums over the Fermi surface are at 300 K, without spin–orbit coupling. The plasma frequency is Drude's, unscreened. All electrons are taken to have one mean free path λ, which isn't calculated. Correlations that make electrons heavier are left out."], "structure": {"cell": {"a": 7.782, "b": 3.993, "c": 6.848}, "sites": [["Ca", "2e", 0.25, 0, 0.383], ["Rh", "2e", 0.25, 0, 0.7887], ["Zn", "2a", 0, 0, 0], ["Zn", "2f", 0.25, 0.5, 0.0345], ["Zn", "4j", 0.0578, 0.5, 0.6953]], "relaxed_in": "r²SCAN", "starting_structure": "a calculated one from the Alexandria database"}, "values": {"plasma_frequency_eV": 4.05, "rms_fermi_velocity_1e5_m_per_s": 5.6, "resistivity_times_mean_free_path_1e-16_ohm_m2": 17.8, "lowest_plasma_frequency_eV": 3.09, "highest_plasma_frequency_eV": 4.96, "resistivity_times_mean_free_path_along_best_axis_1e-16_ohm_m2": 12.0, "resistivity_times_mean_free_path_along_worst_axis_1e-16_ohm_m2": 29.0}, "ground_state": {"method": "r²SCAN", "program": "dft", "energy_above_hull_meV_per_atom": 72, "magnetic_order": "none"}, "notes_on_the_results": {"notes": ["The plasma frequency is 4.96 eV along b, 3.89 along a and 3.09 along c, with a root mean square of 4.05. On their own k-mesh, these sums have 0.36 states per eV and atom at the Fermi level.", "The resistivity times λ is 12.0 × 10⁻¹⁶ Ω m² along b, 19.7 along a and 29.0 along c, with a harmonic mean of 17.8."]}, "run_times": {"this_property": ["r²SCAN single point with band energies, 7 runs (12 atoms, 224 k-points): from 11 s (bands at 75 k-points) to 25 s (bands at 1,128 k-points) on 16 vCPUs (AMD EPYC), summing to 2.0 min.", "BoltzTraP2, band interpolation and Boltzmann transport, 4 runs (12 atoms, 8 bands): from 5 s (75 irreducible k-points) to 15 s (1,128 irreducible k-points) on 4 vCPUs (AMD EPYC), summing to 33 s.", "Together these used 34 vCPU-minutes."]}}